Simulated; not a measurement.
{"formula": "LiGeTaO5", "space_group": "C2/c", "property": "surface energy and band edges", "of": {"face": "(1 1 0)", "termination": "Ge, with LiO2 at 0.29 Å beneath it as cut"}, "method": {"name": "r²SCAN on a slab, with HSE06 for the band edges that are marked so", "program": "dft", "known_error": "In our tests on ten faces, ionisation energies were on average 0.4 eV off in HSE06 and 0.8 in r²SCAN, and up to 1.1 and 1.7 too low (MgO), and seven faces' affinities 0.3 and 0.4 eV off on average, and up to 0.9 and 1.2; the surface energy is untested."}, "notes": ["The band edges are the crystal's own, and leave out the face's states in the gap.", "The cut breaks 5.1 Ge–O (1.75 Å) and 5.1 Li–O (2.01 Å) bonds per nm², for the two new faces together.", "The slab is bare and stoichiometric. A learned potential (PET-OMat) chose its cut and starting positions, from which r²SCAN relaxed it, with its middle held. A reconstruction may have been missed.", "The values leave out spin–orbit coupling.", "The remaining notes are on the crystal's structure and ground state.", "In a wide-gap oxide of Ti, V, Nb, Ta, Mo or W, the gap in r²SCAN is typically 0 to 15% below the measured edge of absorption, by our tests."], "caution": "Some of these results are doubtful; see the notes after them.", "values": {"surface_energy_J_per_m2": 1.07, "ionisation_energy_eV": 7.65, "electron_affinity_eV": 3.28, "ionisation_energy_hse06_eV": 8.44, "electron_affinity_hse06_eV": 2.95, "gap_at_face_eV": 3.49, "filled_surface_states_above_valence_top_eV": 0.37, "empty_surface_states_below_conduction_bottom_eV": 0.51, "tensile_surface_stress_averaged_over_directions_N_per_m": -0.8, "outer_atoms_move_out_from_slab_middle_A": {"Ge": -0.99}}, "structure": {"cell": {"a": 7.599, "b": 8.104, "c": 7.492, "beta": 119.58}, "sites": [["Li", "4e", 0, 0.3078, 0.25], ["Ge", "4e", 0, 0.6388, 0.25], ["Ta", "4a", 0, 0, 0], ["O", "4e", 0, 0.0675, 0.25], ["O", "8f", -0.0013, 0.2381, 0.558], ["O", "8f", 0.1985, 0.4962, 0.3489]], "relaxed_in": "r²SCAN", "starting_structure": "a measured one from the Crystallography Open Database", "slab": {"atoms": 48, "thickness_A": 15.4, "surface_cell": {"a": 5.55, "b": 7.49, "gamma": 109.7}}}, "ground_state": {"method": "r²SCAN", "program": "dft", "energy_above_hull_meV_per_atom": 8, "magnetic_order": "none"}, "notes_on_the_results": {"notes": ["Relaxing forms new Ge–O bonds of 1.92 Å in place of severed ones.", "It moves Ge atoms by up to 1.1 Å, so the values are of a face that has rearranged, and may no longer end as it was cut.", "The surface energy isn't converged with thickness: a thinner slab gives 1.24 J/m²."]}, "run_times": {"this_property": ["The learned potential PET-OMat, first guess at the structure, which DFT may not use (16 atoms): 8 s on 4 vCPUs (Intel Xeon).", "The learned potential PET-OMat, screening and relaxations of candidate slabs, 3 runs (at most 128 atoms): from 2.1 min (1 face) to 17 min (15 faces) on 16 vCPUs (Intel Xeon), summing to 23 min.", "r²SCAN relaxation in a fixed cell, 3 runs (cell with vacuum): from 31 s (32 atoms, 9 k-points, 6 steps) to 3.7 min (64 atoms, 6 k-points, 7 steps) on 4 vCPUs (Intel Xeon), summing to 5.4 min.", "r²SCAN relaxation in a fixed cell, 3 runs (cell with vacuum): from 41 s (80 atoms, 6 k-points, 8 steps) to 90 s (96 atoms, 6 k-points, 9 steps) on 16 vCPUs (Intel Xeon), summing to 3.4 min.", "r²SCAN single point, 7 runs: from 8 s (16 atoms, 60 k-points) to 45 s (64 atoms, 9 k-points, cell with vacuum) on 4 vCPUs, summing to 2.3 min.", "r²SCAN single point, 5 runs (cell with vacuum): from 12 s (48 atoms, 6 k-points) to 1.9 min (96 atoms, 9 k-points) on 16 vCPUs, summing to 3.5 min.", "r²SCAN single point with band energies, 3 runs (cell with vacuum): from 35 s (48 atoms, 12 k-points, bands at 29 k-points) to 3.2 min (96 atoms, 9 k-points, bands at 16 k-points) on 16 vCPUs (Intel Xeon), summing to 4.9 min.", "r²SCAN single point with band energies, 2 runs (16 atoms, bands at 1 k-point): 4 s (32 k-points) and 4 s (36 k-points) on 4 vCPUs (AMD EPYC).", "HSE06 single point with band energies (16 atoms, 32 k-points, bands at 2 k-points): 13 s on 16 vCPUs (AMD EPYC).", "HSE06 single point, 3 runs (cell with vacuum): from 56 s (48 atoms, 6 k-points) to 1.8 min (32 atoms, 6 k-points) on 16 vCPUs, summing to 4.2 min.", "Together these used 11 vCPU-hours.", "These runs were for 3 cuts of its faces together."]}}